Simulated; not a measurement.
{"material": "BaZrO₃/Ba₀.₅Pb₀.₅Zr₀.₅Sn₀.₅O₃ on BaZrO₃(001)", "family": "junctions of perovskite oxides", "design": {"substrate": "BaZrO3", "face": "001", "first": "BaZrO3", "second": "Ba0.5Pb0.5Zr0.5Sn0.5O3"}, "junction": "BaZrO₃/Ba₀.₅Pb₀.₅Zr₀.₅Sn₀.₅O₃ on BaZrO₃(001)", "structure": "perovskite", "substrate": "BaZrO₃", "face": "(001)", "method": {"program": "dft", "version": "0.2.0 for most permittivities and relaxations of superlattices", "settings": "PAW at 520 eV. Each layer is relaxed in r²SCAN as a strained bulk crystal. Its band edges are those of a dielectric-dependent hybrid, which is PBE0 with its share of exact exchange set once to the inverse of the layer's electronic permittivity in r²SCAN. r²SCAN adds the shifts from a finer k-mesh and from spin–orbit coupling. The potentials at the atoms of an r²SCAN superlattice line up the two layers, whose middles are held while the interfaces relax, and the barriers are the mean of its two interfaces'."}, "check_against_measurements": {"summary": "The barrier for holes was compared with five measured junctions (Schafranek et al., 2011; Treske et al., 2015; Baniecki et al., 2017; Kim et al., 2019; Hoffmann et al., 2026), which are too few for a verdict. Two of the five are photoemission values that their authors think 0.3 and 0.4 eV too small, and two more junctions were left out since laboratories disagree. Its mean error was 0.58 eV in a value, more than the measured values' mean size of 0.34 eV, and 0.43 eV in a change between two junctions, which beats predicting no change (0.73 eV) only through one of the five. Two barriers calculated as 1.1 eV were measured as 0.16 and 0.30 eV, and one calculated as −0.54 eV as 0.15 eV. HSE06, which hadn't been chosen beforehand, did better on the same five, with 0.37 eV in a value and 0.16 eV in a change. The barrier for electrons did worse than predicting no change, with a mean error of 1.2 eV on six junctions, whose values were derived from valence offsets and gaps, or from tunnelling fits that their authors call underestimates (Kim et al., 2017 and 2019; Cho et al., 2021). Alloys and the gaps are unchecked.", "properties": {"barrier for holes": {"bar": "missed, with too few cases, an error in a change of 0.43 eV, against a bar of 0.35 and 0.73 for predicting no change, and an error in a value of 0.58 eV, against a bar of 0.17", "least_change_taken_as_resolved": "0.75 eV"}}, "failed": {"barrier for electrons": "an error in a change of 0.83 eV, against a bar of 0.13 and 0.27 for predicting no change"}}, "warnings": "An alloy is one small ordered cell, the interfaces are undoped, and the atoms don't vibrate. Whether a layer could be grown, or would relax its strain, separate or take another structure, is untested. Each bulk layer keeps a centre of inversion, so a ferroelectric is calculated unpolarised. The superlattice's free planes can polarise. In five junctions with a titanate, barring their moves in the plane changed the r²SCAN line-up by up to 0.05 eV. Relaxed in the DFT code's r²SCAN, eleven alloys' lattice constants lay from 0.1% below to 0.8% above the interpolated ones, so an alloy's strains can be out by that much. Two B cations in equal amounts are in rock-salt order, whose gap may be far from a random alloy's. The layers share an AO plane at one interface and a BO₂ plane at the other, and the barriers are the mean of the two. Those planes leave no charge even where the cations' valences differ, so any electron gas is left out.", "definitions": "The barrier for electrons is the second layer's conduction edge less the first's, and that for holes is the first's valence edge less the second's. Of the four methods, the last is the result, and the only one that the check against measurements speaks of. The substrate only sets the lattice in the plane. Strain is positive under tension, against a lattice that in an alloy is interpolated linearly between calculated ones.", "barriers_from_the_first_layer_into_the_second_eV": {"r²SCAN": {"electrons": 0.377, "holes": -0.003}, "HSE06": {"electrons": 0.352, "holes": -0.19}, "dielectric-dependent hybrid": {"electrons": 0.291, "holes": -0.27}, "that hybrid with spin–orbit coupling": {"electrons": -0.208, "holes": -0.264}}, "calculated_alignment": "straddling (type I)", "layers": [{"material": "BaZrO₃", "is_an_ordered_model_of_an_alloy": false, "strains_along_the_cell_vectors_in_the_plane_percent": [0.0, 0.0], "principal_strains_in_the_plane_percent": [0.0, 0.0], "strain_along_the_growth_percent": 0.01, "mean_bonds_A": {"Zr–O": 2.103}, "mean_B_O_B_angles_degrees": {"in the plane": 179.7, "across the plane": 179.6}, "electronic_permittivity_r2scan": 4.48, "share_of_exact_exchange": 0.223, "orbitals_of_the_edges_r2scan": {"valence": {"O 2p": 1.0}, "conduction": {"Zr 4d": 1.0}}, "gap_eV": {"r²SCAN": 3.732, "HSE06": 4.691, "dielectric-dependent hybrid": 5.195, "that hybrid with spin–orbit coupling": 5.163}, "structure_before_relaxing_A": {"symbols": ["O", "O", "O", "O", "O", "O", "O", "O", "O", "O", "O", "O", "Zr", "Zr", "Zr", "Zr", "Ba", "Ba", "Ba", "Ba"], "cell": [[5.947, 0.0, 0.0], [0.0, 5.947, 0.0], [0.0, 0.0, 8.41]], "positions": [[1.338075, 1.635425, -0.210258], [4.311575, 1.338075, 0.210258], [1.635425, 4.608925, -0.210258], [4.608925, 4.311575, 0.210258], [0.297338, 0.0, 2.1025], [2.676162, 2.9735, 2.1025], [1.338075, 1.635425, 4.415258], [4.311575, 1.338075, 3.994742], [1.635425, 4.608925, 4.415258], [4.608925, 4.311575, 3.994742], [-0.297338, 0.0, 6.3075], [3.270838, 2.9735, 6.3075], [0.0, 0.0, 0.0], [2.9735, 2.9735, 0.0], [0.0, 0.0, 4.205], [2.9735, 2.9735, 4.205], [2.9735, 0.0, 2.1025], [0.0, 2.9735, 2.1025], [2.9735, 0.0, 6.3075], [0.0, 2.9735, 6.3075]]}, "structure_after_relaxing_A": {"symbols": ["O", "O", "O", "O", "O", "O", "O", "O", "O", "O", "O", "O", "Zr", "Zr", "Zr", "Zr", "Ba", "Ba", "Ba", "Ba"], "cell": [[5.947, 0.0, 0.0], [0.0, 5.947, 0.0], [0.0, 0.0, 8.410526]], "positions": [[1.486929, 1.486549, 8.405404], [4.460429, 1.486951, 0.005122], [1.486571, 4.460049, 8.405404], [4.460071, 4.460451, 0.005122], [0.007461, -0.000198, 2.102632], [2.966039, 2.973302, 2.102632], [1.486929, 1.486549, 4.210385], [4.460429, 1.486951, 4.200141], [1.486571, 4.460049, 4.210385], [4.460071, 4.460451, 4.200141], [5.939539, 0.000198, 6.307895], [2.980961, 2.973698, 6.307895], [-0.0, -0.0, 0.0], [2.9735, 2.9735, 0.0], [-0.0, -0.0, 4.205263], [2.9735, 2.9735, 4.205263], [2.973296, -0.000427, 2.102632], [0.000204, 2.973073, 2.102632], [2.973704, 0.000427, 6.307895], [-0.000204, 2.973927, 6.307895]]}}, {"material": "Ba₀.₅Pb₀.₅Zr₀.₅Sn₀.₅O₃", "is_an_ordered_model_of_an_alloy": true, "strains_along_the_cell_vectors_in_the_plane_percent": [1.69, 1.69], "principal_strains_in_the_plane_percent": [1.69, 1.69], "strain_along_the_growth_percent": -0.27, "mean_bonds_A": {"Zr–O": 2.105, "Sn–O": 2.078}, "mean_B_O_B_angles_degrees": {"in the plane": 174.1, "across the plane": 175.0}, "electronic_permittivity_r2scan": 4.83, "share_of_exact_exchange": 0.207, "orbitals_of_the_edges_r2scan": {"valence": {"O 2p": 0.776, "Pb 6s": 0.195, "Pb 6p": 0.023}, "conduction": {"O 2s": 0.177, "O 2p": 0.103, "Zr 5s": 0.015, "Zr 4d": 0.192, "Sn 5s": 0.163, "Ba 5p": 0.01, "Pb 6p": 0.336}}, "gap_eV": {"r²SCAN": 4.106, "HSE06": 4.854, "dielectric-dependent hybrid": 5.216, "that hybrid with spin–orbit coupling": 4.692}, "structure_before_relaxing_A": {"symbols": ["O", "O", "O", "O", "O", "O", "O", "O", "O", "O", "O", "O", "Zr", "Sn", "Sn", "Zr", "Ba", "Pb", "Ba", "Pb"], "cell": [[5.947, 0.0, 0.0], [0.0, 5.947, 0.0], [0.0, 0.0, 8.18811]], "positions": [[1.338075, 1.635425, -0.204686], [4.311575, 1.338075, 0.204686], [1.635425, 4.608925, -0.204686], [4.608925, 4.311575, 0.204686], [0.297374, 0.0, 2.047028], [2.676126, 2.9735, 2.047028], [1.338075, 1.635425, 4.298741], [4.311575, 1.338075, 3.889369], [1.635425, 4.608925, 4.298741], [4.608925, 4.311575, 3.889369], [-0.297374, 0.0, 6.141083], [3.270874, 2.9735, 6.141083], [0.0, 0.0, 0.0], [2.9735, 2.9735, 0.0], [0.0, 0.0, 4.094055], [2.9735, 2.9735, 4.094055], [2.9735, 0.0, 2.047028], [0.0, 2.9735, 2.047028], [2.9735, 0.0, 6.141083], [0.0, 2.9735, 6.141083]]}, "structure_after_relaxing_A": {"symbols": ["O", "O", "O", "O", "O", "O", "O", "O", "O", "O", "O", "O", "Zr", "Sn", "Sn", "Zr", "Ba", "Pb", "Ba", "Pb"], "cell": [[5.947, 0.0, 0.0], [-0.0, 5.947, 0.0], [-0.006579, -0.006673, 8.249008]], "positions": [[1.451051, 1.529508, 8.128264], [4.393849, 1.434591, -0.002568], [1.546572, 4.505736, 8.251576], [4.489371, 4.410819, 0.120743], [0.04706, -0.07735, 2.077675], [3.047279, 2.923019, 2.046832], [1.434335, 1.512189, 4.24521], [4.405172, 1.417325, 4.122094], [1.535249, 4.523002, 4.126914], [4.506086, 4.428139, 4.003798], [5.893361, 0.070677, 6.171332], [2.893143, 3.017309, 6.202176], [-0.0, -0.0, -0.0], [2.9735, 2.9735, -0.0], [-0.003289, -0.003336, 4.124504], [2.970211, 2.970164, 4.124504], [2.941396, 0.028825, 2.062352], [-0.268366, 3.239164, 2.062438], [2.999026, -0.035498, 6.186655], [0.261787, 2.701164, 6.18657]]}}], "superlattice": {"thicknesses_A": {"Ba₀.₅Pb₀.₅Zr₀.₅Sn₀.₅O₃": 22.7, "BaZrO₃": 27.3}, "atoms_held": [1, 3, 6, 8, 11, 14, 17, 20, 23, 26, 29, 31, 34, 36, 39, 42, 45, 48, 51, 53, 56, 59, 63, 66, 70, 73, 76, 79, 82, 85, 89, 92, 95, 98, 102, 105, 108, 111, 115, 118], "structure_before_relaxing_A": {"symbols": ["O", "O", "O", "O", "O", "O", "O", "O", "O", "O", "O", "O", "O", "O", "O", "O", "O", "O", "O", "O", "O", "O", "O", "O", "O", "O", "O", "O", "O", "O", "O", "O", "O", "Zr", "Zr", "Zr", "Sn", "Sn", "Sn", "Sn", "Sn", "Zr", "Zr", "Zr", "Ba", "Ba", "Ba", "Pb", "Pb", "Pb", "Ba", "Ba", "Pb", "Pb", "Pb", "O", "O", "O", "O", "O", "O", "O", "O", "O", "O", "O", "O", "O", "O", "O", "O", "O", "O", "O", "O", "O", "O", "O", "O", "O", "O", "O", "O", "O", "O", "O", "O", "O", "O", "O", "O", "O", "O", "O", "Zr", "Zr", "Zr", "Zr", "Zr", "Zr", "Zr", "Zr", "Zr", "Zr", "Zr", "Zr", "Zr", "Ba", "Ba", "Ba", "Ba", "Ba", "Ba", "Ba", "Ba", "Ba", "Ba", "Ba", "Ba", "Ba"], "cell": [[5.947, 0.0, 0.0], [-0.0, 5.947, 0.0], [-0.018092, -0.018351, 50.018982]], "positions": [[1.439538, 1.51783, 49.898238], [1.451051, 1.529508, 8.128264], [1.444472, 1.522835, 16.377272], [4.38727, 1.427918, 8.24644], [4.380691, 1.421245, 16.495448], [1.553151, 4.512409, 0.002568], [1.546572, 4.505736, 8.251576], [1.539993, 4.499063, 16.500584], [4.482792, 4.404146, 8.369751], [4.476213, 4.397473, 16.618759], [0.04706, 5.86965, 2.077675], [0.040481, 5.862977, 10.326683], [0.033902, 5.856304, 18.575691], [3.047279, 2.923019, 2.046832], [3.0407, 2.916346, 10.29584], [3.034121, 2.909673, 18.544848], [1.434335, 1.512189, 4.24521], [1.427756, 1.505516, 12.494218], [1.421177, 1.498843, 20.743226], [4.405172, 1.417325, 4.122094], [4.398593, 1.410652, 12.371102], [4.392014, 1.403979, 20.62011], [1.535249, 4.523002, 4.126914], [1.52867, 4.516329, 12.375922], [1.522091, 4.509656, 20.62493], [4.506086, 4.428139, 4.003798], [4.499507, 4.421466, 12.252806], [4.492928, 4.414793, 20.501814], [5.893361, 0.070677, 6.171332], [5.886782, 0.064004, 14.42034], [2.893143, 3.017309, 6.202176], [2.886564, 3.010636, 14.451184], [2.879985, 3.003963, 22.700192], [-0.0, -0.0, 0.0], [5.940421, 5.940327, 8.249008], [5.933842, 5.933654, 16.498016], [2.966921, 2.966827, 8.249008], [2.960342, 2.960154, 16.498016], [5.943711, 5.943664, 4.124504], [5.937132, 5.936991, 12.373512], [5.930553, 5.930318, 20.62252], [2.970211, 2.970164, 4.124504], [2.963632, 2.963491, 12.373512], [2.957053, 2.956818, 20.62252], [2.941396, 0.028825, 2.062352], [2.934817, 0.022152, 10.31136], [2.928238, 0.015479, 18.560368], [5.678634, 3.239164, 2.062438], [5.672055, 3.232491, 10.311446], [5.665476, 3.225818, 18.560454], [2.999026, 5.911502, 6.186655], [2.992447, 5.904829, 14.435663], [0.261787, 2.701164, 6.18657], [0.255208, 2.694491, 14.435578], [0.248629, 2.687818, 22.684586], [1.468837, 1.468198, 24.782281], [1.468837, 1.468198, 33.192807], [1.468837, 1.468198, 41.603333], [4.442337, 1.4686, 24.792525], [4.442337, 1.4686, 33.203051], [4.442337, 1.4686, 41.613577], [4.460429, 1.486951, 0.005122], [1.468479, 4.441698, 24.782281], [1.468479, 4.441698, 33.192807], [1.468479, 4.441698, 41.603333], [4.441979, 4.4421, 24.792525], [4.441979, 4.4421, 33.203051], [4.441979, 4.4421, 41.613577], [4.460071, 4.460451, 0.005122], [5.936369, 5.928451, 26.890035], [-0.010631, 5.928451, 35.300561], [-0.010631, 5.928451, 43.711087], [2.947947, 2.954951, 26.890035], [2.947947, 2.954951, 35.300561], [2.947947, 2.954951, 43.711087], [1.468837, 1.468198, 28.997788], [1.468837, 1.468198, 37.408314], [1.468837, 1.468198, 45.81884], [4.442337, 1.4686, 28.987544], [4.442337, 1.4686, 37.39807], [4.442337, 1.4686, 45.808596], [1.468479, 4.441698, 28.997788], [1.468479, 4.441698, 37.408314], [1.468479, 4.441698, 45.81884], [4.441979, 4.4421, 28.987544], [4.441979, 4.4421, 37.39807], [4.441979, 4.4421, 45.808596], [5.921447, 5.928847, 22.684772], [5.921447, 5.928847, 31.095298], [5.921447, 5.928847, 39.505824], [5.921447, 5.928847, 47.91635], [2.962869, 2.955347, 31.095298], [2.962869, 2.955347, 39.505824], [2.962869, 2.955347, 47.91635], [5.928908, 5.928649, 24.787403], [5.928908, 5.928649, 33.197929], [5.928908, 5.928649, 41.608455], [2.955408, 2.955149, 24.787403], [2.955408, 2.955149, 33.197929], [2.955408, 2.955149, 41.608455], [2.9735, 2.9735, -0.0], [5.928908, 5.928649, 28.992666], [5.928908, 5.928649, 37.403192], [5.928908, 5.928649, 45.813718], [2.955408, 2.955149, 28.992666], [2.955408, 2.955149, 37.403192], [2.955408, 2.955149, 45.813718], [2.955204, 5.928222, 26.890035], [2.955204, 5.928222, 35.300561], [2.955204, 5.928222, 43.711087], [5.929112, 2.954722, 26.890035], [5.929112, 2.954722, 35.300561], [5.929112, 2.954722, 43.711087], [2.955612, 5.929076, 22.684772], [2.955612, 5.929076, 31.095298], [2.955612, 5.929076, 39.505824], [2.955612, 5.929076, 47.91635], [5.928704, 2.955576, 31.095298], [5.928704, 2.955576, 39.505824], [5.928704, 2.955576, 47.91635]]}, "structure_after_relaxing_A": {"symbols": ["O", "O", "O", "O", "O", "O", "O", "O", "O", "O", "O", "O", "O", "O", "O", "O", "O", "O", "O", "O", "O", "O", "O", "O", "O", "O", "O", "O", "O", "O", "O", "O", "O", "Zr", "Zr", "Zr", "Sn", "Sn", "Sn", "Sn", "Sn", "Zr", "Zr", "Zr", "Ba", "Ba", "Ba", "Pb", "Pb", "Pb", "Ba", "Ba", "Pb", "Pb", "Pb", "O", "O", "O", "O", "O", "O", "O", "O", "O", "O", "O", "O", "O", "O", "O", "O", "O", "O", "O", "O", "O", "O", "O", "O", "O", "O", "O", "O", "O", "O", "O", "O", "O", "O", "O", "O", "O", "O", "O", "Zr", "Zr", "Zr", "Zr", "Zr", "Zr", "Zr", "Zr", "Zr", "Zr", "Zr", "Zr", "Zr", "Ba", "Ba", "Ba", "Ba", "Ba", "Ba", "Ba", "Ba", "Ba", "Ba", "Ba", "Ba", "Ba"], "cell": [[5.947, 0.0, 0.0], [0.0, 5.947, 0.0], [-0.018092, -0.018351, 50.018982]], "positions": [[1.44915, 1.485235, 49.916878], [1.451051, 1.529508, 8.128264], [1.442399, 1.52462, 16.385057], [4.38727, 1.427918, 8.24644], [4.37875, 1.417434, 16.493333], [1.580607, 4.531943, -0.072359], [1.546572, 4.505736, 8.251576], [1.537452, 4.498187, 16.50445], [4.482792, 4.404146, 8.369751], [4.481187, 4.395785, 16.607162], [0.028144, 5.820285, 2.074776], [0.040481, 5.862977, 10.326683], [0.018054, 5.82907, 18.581552], [3.090431, 2.941156, 2.058803], [3.0407, 2.916346, 10.29584], [3.033812, 2.922487, 18.541039], [1.431017, 1.515123, 4.229292], [1.427756, 1.505516, 12.494218], [1.413482, 1.50718, 20.716543], [4.394629, 1.404564, 4.126687], [4.398593, 1.410652, 12.371102], [4.379287, 1.390815, 20.627525], [1.546173, 4.533136, 4.129534], [1.52867, 4.516329, 12.375922], [1.53067, 4.520531, 20.626565], [4.515041, 4.419686, 4.028024], [4.499507, 4.421466, 12.252806], [4.495138, 4.41372, 20.540483], [5.899718, 0.082356, 6.171578], [5.886782, 0.064004, 14.42034], [2.895628, 3.0126, 6.210219], [2.886564, 3.010636, 14.451184], [2.824723, 2.977231, 22.701835], [-0.005829, 0.039576, -0.028108], [5.940421, 5.940327, 8.249008], [5.93072, 5.938173, 16.49682], [2.966921, 2.966827, 8.249008], [2.963951, 2.961749, 16.498615], [5.943289, 5.947104, 4.123189], [5.937132, 5.936991, 12.373512], [5.931684, 5.929258, 20.63512], [2.964319, 2.968884, 4.133684], [2.963632, 2.963491, 12.373512], [2.968438, 2.95679, 20.619683], [2.936778, 0.032901, 2.05545], [2.934817, 0.022152, 10.31136], [2.929373, 0.018188, 18.567692], [5.650031, 3.283471, 2.08731], [5.672055, 3.232491, 10.311446], [5.699187, 3.253263, 18.553186], [2.998374, 5.909992, 6.185615], [2.992447, 5.904829, 14.435663], [0.248368, 2.694436, 6.197189], [0.255208, 2.694491, 14.435578], [0.287842, 2.645455, 22.67284], [1.347833, 1.588399, 24.709513], [1.468837, 1.468198, 33.192807], [1.455094, 1.482064, 41.578122], [4.338253, 1.388674, 24.839823], [4.442337, 1.4686, 33.203051], [4.428761, 1.456091, 41.608594], [4.384336, 1.386686, -0.073892], [1.549427, 4.548585, 24.840184], [1.468479, 4.441698, 33.192807], [1.481003, 4.455554, 41.599494], [4.466622, 4.418552, 24.852782], [4.441979, 4.4421, 33.203051], [4.453999, 4.430367, 41.6296], [4.571588, 4.348075, 0.072363], [5.971422, 5.980271, 26.883623], [-0.010631, 5.928451, 35.300561], [0.016333, 5.95774, 43.704412], [2.896726, 2.913502, 26.891202], [2.947947, 2.954951, 35.300561], [2.921293, 2.926539, 43.702917], [1.499085, 1.436848, 29.035062], [1.468837, 1.468198, 37.408314], [1.49652, 1.43979, 45.86447], [4.474133, 1.498089, 28.993922], [4.442337, 1.4686, 37.39807], [4.470307, 1.498262, 45.79361], [1.438448, 4.410409, 29.0008], [1.468479, 4.441698, 37.408314], [1.437413, 4.413413, 45.799939], [4.412262, 4.471777, 28.949372], [4.441979, 4.4421, 37.39807], [4.412612, 4.471856, 45.739832], [5.910721, 6.063973, 22.68715], [5.909496, 5.915685, 31.093862], [5.921447, 5.928847, 39.505824], [5.873528, 5.86466, 47.905979], [2.973763, 2.967918, 31.095142], [2.962869, 2.955347, 39.505824], [3.02568, 3.009808, 47.897945], [5.933965, 5.889515, 24.794699], [5.928908, 5.928649, 33.197929], [5.930571, 5.931926, 41.604106], [2.995427, 2.952317, 24.799649], [2.955408, 2.955149, 33.197929], [2.952453, 2.953562, 41.603701], [2.932889, 2.974965, -0.033761], [5.932729, 5.928321, 28.992937], [5.928908, 5.928649, 37.403192], [5.924798, 5.929645, 45.800849], [2.955942, 2.951047, 28.993924], [2.955408, 2.955149, 37.403192], [2.953459, 2.95859, 45.799499], [2.960735, 5.924413, 26.900463], [2.955204, 5.928222, 35.300561], [2.953851, 5.930143, 43.701502], [5.949231, 2.936202, 26.876085], [5.929112, 2.954722, 35.300561], [5.926621, 2.957285, 43.704536], [2.993796, 5.891106, 22.703838], [2.956971, 5.926749, 31.095292], [2.955612, 5.929076, 39.505824], [2.950041, 5.930949, 47.887838], [5.929328, 2.954645, 31.092795], [5.928704, 2.955576, 39.505824], [5.907793, 2.973902, 47.913239]]}}, "run_times": ["r²SCAN relaxation of a strained layer in the DFT code, 4 runs (20 atoms): 74 to 270 s each on 16 vCPUs (AMD EPYC, Intel Xeon).", "r²SCAN bands and permittivity of a strained layer in the DFT code, 2 runs (20 atoms): 113 to 126 s each on 16 vCPUs (AMD EPYC).", "r²SCAN, HSE06, dielectric-dependent hybrid and spin–orbit levels of a strained layer in the DFT code, 2 runs (20 atoms): 157 to 410 s each on 16 vCPUs (AMD EPYC, Intel Xeon).", "r²SCAN relaxation of the superlattice (120 atoms): 306 s on 16 vCPUs (Intel Xeon)."]}